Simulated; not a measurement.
{"formula": "Sb2Te2S", "space_group": "R-3m", "property": "point defect", "of": {"defect": "interstitial S"}, "method": {"name": "r²SCAN+rVV10 supercell at one k-point, searched from several starting structures in PBEsol, corrected for its size, and set against HSE06's band edges", "program": "VASP 6.6.1, with our DFT code for the band edges and the permittivity, and pydefect 0.10.1 for the correction", "known_error": "This sort of defect wasn't checked systematically, but donors' levels deeper than 0.1 eV were 0.4 eV from measured ones on average, and anion vacancies' 0.6 eV; formation energies were 0.5 eV off for Schottky and Frenkel pairs, nearly all in halides, and a like calculation of neutral oxygen vacancies was 0.8 eV off."}, "notes": ["The remaining notes are on the crystal's structure and ground state.", "Without spin–orbit coupling, a narrow gap in r²SCAN+rVV10 of a compound of Sb, Te, Hg or Tl can be too wide as well as too narrow.", "With spin–orbit coupling a gap in r²SCAN+rVV10 is usually too narrow, so it needn't be nearer the real one than the gap without."], "caution": "Some of these results are doubtful; see the notes after them.", "values": {"host_band_gap_eV": 0.46, "stable_charges": [2, 0], "transition_levels": [{"charges": "+2/0", "above_valence_band_eV": 0.03, "below_conduction_band_eV": 0.43}], "formation_energy_with_fermi_level_at_valence_band_top_eV": {"+2": 1.93, "+1": 2.14, "0": 1.98, "-1": 2.78, "-2": 3.37}, "formation_energy_with_fermi_level_in_mid_gap_eV": 1.98, "growth_for_these_energies": {"favours_the_defect": "most", "chemical_potentials_from_elements_at_0_K_eV": {"S": -0.32}, "in_equilibrium_with": ["elemental Te", "solid Sb₂S₃ from the Materials Project"]}, "opposite_growth": {"chemical_potentials_from_elements_at_0_K_eV": {"S": -0.52}, "in_equilibrium_with": ["solid Sb₂S₃ from the Materials Project", "solid Sb₈Te₉"], "adds_to_formation_energy_eV": 0.2}, "capture_of_a_carrier": {"charge_before": 2, "captures": "electron", "zero_phonon_line_eV": 0.25, "relaxation_energy_eV": 0.28, "mean_phonon_energy_meV": null, "huang_rhys_factor": null, "classical_barrier_to_nonradiative_capture_eV": null, "emission_peak_if_radiative_eV": null, "emission_width_at_300_K_eV": null}}, "structure": {"cell": {"a": 4.156, "c": 30.055}, "sites": [["Sb", "6c", 0, 0, 0.3887], ["Te", "6c", 0, 0, 0.2199], ["S", "3a", 0, 0, 0]], "relaxed_in": "r²SCAN+rVV10", "starting_structure": "a calculated one from the Alexandria database"}, "ground_state": {"method": "r²SCAN+rVV10", "program": "our DFT code", "energy_above_hull_meV_per_atom": 2, "magnetic_order": "none"}, "notes_on_the_results": {"notes": ["Charges from +2 to −2 were calculated, in a supercell of 50 atoms whose images lie 11.0 Å apart. There, at one mean-value k-point, away from Γ, VASP relaxed 17 defect structures with PBEsol, and then, with r²SCAN+rVV10, the best at each charge that the defect held. A relaxation stops, often at its first step in the second functional, once it is predicted to gain under 4 meV more in the first or 8 meV in the second, and that gain is counted. One that runs out of steps may have up to 50 meV left. The size correction (after Kumagai and Oba) uses a static permittivity of 17 to 156 by axis, from our DFT code's perturbation theory with r²SCAN. That functional gives this crystal a direct gap of only 0.30 eV, so the permittivity is a rough one, from a coarse k-mesh that avoids the points of high symmetry.", "Aligned by the mean electrostatic potential, HSE06's valence-band top lies 0.14 eV below r²SCAN+rVV10's, and its conduction-band bottom 0.07 eV above r²SCAN+rVV10's, whose gap is 0.25 eV with the supercell's settings. Spin–orbit coupling is left out, and may narrow that gap by up to a few tenths of an eV. Unless it is said below, a deep level stays put while those edges move, so its depth changes by that edge's shift.", "The level (+2/0) takes more than one electron at once (negative U), and there the charge +1 lies 0.18 eV higher. No negative state was found to be stable in the gap (though the crossing (0/−1) lies only 0.34 eV inside the conduction band).", "At a charge of 0, it has 1 Te at 2.33 Å. At a charge of +2, it has 3 Te at 2.45 to 2.77 Å.", "At a charge of −2 it or the atoms near it can rearrange, but the best such structure that was found misses being stable by 0.47 eV where it comes nearest: it has 4 Sb at 2.58 to 2.69 Å and 3 S at 2.84 to 3.02 Å.", "These energies put the crystal 2 meV per atom above its competing phases of other formulas, which is within the functional's error, so it is taken as level with them, which narrows the chemical potentials' range or fixes them. From its element at 0 K, whatever else that would form, it costs 0.32 eV less.", "At a charge of +2 the defect can capture an electron from the conduction-band bottom, which frees 0.25 eV. The atoms then rearrange, by 28.4 amu^½ Å in mass-weighted distance, and give 0.28 eV to phonons, which is more than that, so it gives off no light. An atom moves by 1.5 Å or more, so that distance is too long if a like site lies nearer. By the forces that set off that motion, the phonons' mean energy is 16 meV, and so the Huang–Rhys factor is 18. The two states' parabolas cross 0.00 eV up, which is the classical barrier to capture without light. Any error in HSE06's gap passes into these energies. This capture is at the level (+2/+1), 0.21 eV above the valence-band top and 0.25 eV below the conduction-band bottom. That isn't among the levels above, since the state at a charge of +1 misses being stable by 0.18 eV where it comes nearest. In that state, with one unpaired electron and 33% of the atoms' spin on one S and one Te, it has 3 Te at 2.36 to 2.81 Å. One pair of parabolas doesn't describe so long a move, so the phonons' energy, the Huang–Rhys factor and the barrier can't be trusted. In our tests in GaN, this method's emission peaks were 0.15 to 0.9 eV too low.", "That near the valence-band top, and at so high a charge, (+2/0) may not lie in the gap at all, given the error of the correction for the cell's size.", "At a charge of −1, where it isn't stable, the last carriers may be the band's own, which only so small a cell holds near the defect. The level (+2/0) lies inside r²SCAN's own valence band, and would leave the gap if it moved with that edge to HSE06's. Each charge's spin was chosen in PBEsol, at a k-point that splits degenerate levels, so a higher one may be the true one. Only its likeliest places were calculated, so a lower one may have been missed. Only the nearest neighbours are listed, so longer bonds may be left out."]}, "run_times": {"this_property": ["Our DFT code, r²SCAN single point, 2 runs (5 atoms): 6 s (100 k-points) and 8 s (338 k-points) on 4 vCPUs (AMD EPYC).", "Our DFT code, r²SCAN single point with band energies, 4 runs (5 atoms): from 4 s (121 k-points, bands at 4 k-points) to 7 s (169 k-points, bands at 88 k-points) on 4 vCPUs (AMD EPYC), summing to 23 s.", "Our DFT code, HSE06 single point with band energies (5 atoms, 100 k-points, bands at 4 k-points): 38 s on 16 vCPUs (AMD EPYC).", "Our DFT code, r²SCAN DFPT permittivity and Born charges with their ground state (5 atoms, 64 k-points): 3.6 min on 4 vCPUs (AMD EPYC).", "Our DFT code, r²SCAN DFPT Γ-point phonons with their ground state (5 atoms, 64 k-points): 7.0 min on 4 vCPUs (AMD EPYC).", "pydefect, finite-size charge corrections, 18 runs: 2 to 4 s each on 4 vCPUs, summing to 53 s.", "Its runs, timed or not, include those on the perfect crystal, and any on an element, but not those behind its hull of competing phases."]}}